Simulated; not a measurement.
{"formula": "Nb5Se2S2", "space_group": "C2/m", "property": "optical response and colour of a metal", "method": {"name": "r²SCAN", "program": "dft", "known_error": "In our tests on 21 metals, its reflectance near 633 nm missed the measured one by 4 percentage points in the median, but by 19 to 28 in copper, TiN and AuAl₂, and in an earlier test by 38 in VN."}, "notes": ["The spectrum is that of independent particles, without local fields or spin–orbit coupling. The free electrons' damping isn't calculated, but taken as 0.1 eV. The transitions between bands are smeared by 0.1 eV, and their lifetimes, which would smooth peaks and dips, are left out.", "A reflectance is a flat surface's at normal incidence, and the colour is that of its mirror reflection in daylight. They and ε are means over polarisations. The film is free-standing and has that mean ε, and the sunlight is AM1.5G. The sphere is far smaller than the wavelength, and a value for a range is a mean over photon energy.", "The lowest plasmon is taken as the first energy at which ε₁ rises through zero with an ε₂ under 2, or under 5 if that zero is sharp. The strongest peak of energy loss can lie far higher. Over 8 eV ε₁ often grazes zero, so the plasmon can be many eV wide, and another zero could have counted. Its energy hasn't been tested against measurement."], "structure": {"cell": {"a": 13.728, "b": 3.395, "c": 9.516, "beta": 132.95}, "sites": [["Nb", "2a", 0, 0, 0], ["Nb", "4i", 0.3056, 0, 0.6796], ["Nb", "4i", 0.3716, 0, 0.0733], ["Se", "4i", 0.0561, 0, 0.3492], ["S", "4i", 0.2634, 0, 0.2014]], "relaxed_in": "r²SCAN", "starting_structure": "a calculated one from the Materials Project"}, "values": {"unscreened_plasma_energy_of_free_electrons_eV": 3.24, "least_unscreened_plasma_energy_over_polarisations_eV": 2.81, "polarisation_of_plasmon_and_onset": "in the direction in which the crystal conducts best", "lowest_plasmon_eV": 21.89, "interband_onset_eV": null, "reflectance_percent": {"450 nm": 49, "550 nm": 50, "633 nm": 53, "650 nm": 54}, "permittivity_at_633_nm": {"ε1": 0.98, "ε2": 20}, "interband_ε2": {"0.5 eV": 70, "0.75 eV": 48, "1 eV": 36, "1.25 eV": 23, "1.5 eV": 20, "2 eV": 20, "3 eV": 14, "5 eV": 8.0}, "colour_CIELAB": {"L*": 77, "a*": 2, "b*": 2, "C*": 3}, "sunlight_absorbed_by_an_opaque_piece_percent": 44, "daylight_through_a_10_nm_film_percent": 25, "width_of_hyperbolic_range_eV": 0.0, "absorption_of_a_small_sphere_in_water_um2_per_um3": {"400 to 700 nm": 15, "700 to 1350 nm": 5.6}, "mean_interband_ε2_from_800_to_2500_nm": 37}, "ground_state": {"method": "r²SCAN", "program": "dft", "energy_above_hull_meV_per_atom": 17, "magnetic_order": "none"}, "notes_on_the_results": {"notes": ["The free electrons' plasma energy is 3.24 eV (3.9 along b, 2.9 at 11° from c and 2.8 at 32° from a). The plasmon is given for light polarised in the direction in which the crystal conducts best. That polarisation's ε₁ first rises through zero at 1.56 eV, but with an ε₂ of 20 that is too damped to count as a plasmon. The lowest zero that is sharp, or has little loss, is the plasmon at 21.89 eV.", "For light polarised in the direction in which the crystal conducts best, the ε₂ of the transitions between bands is already over 1 at 0.3 eV, the lowest energy that is looked at, so no onset is given. A clear window, in which it stays under 1 just above the plasmon, is looked for only where the plasmon lies under 5 eV.", "At 633 nm, by axis, ε is −1.8 + 21i at 9° from c, 0.90 + 18i along b and 3.9 + 23i nearly perpendicular to the bc plane. Depending on the polarisation, the reflectance runs from 51 to 56%, a contrast of 5 points.", "The absorption of a small sphere of it in water has no strong, clear peak between 0.5 and 5 eV, but rises to 44 μm² per μm³ by 5 eV. The sphere's plasmon needs ε₁ near −3.5 and a small ε₂.", "From 2.39 eV to 4.48 eV, ε₁ is negative for one polarisation and positive for another, and that is the widest of several such stretches. But to count as hyperbolic it has to be larger in size than ε₂ in both, and no such range is 0.05 eV wide. Within that stretch it comes nearest at 2.68 eV, where ε is −2.4 + 16i along b and 2.4 + 15i at 33° from c."]}, "run_times": {"this_property": ["r²SCAN single point with independent-particle optics (9 atoms, 375 k-points, 129 bands, k·p interpolation between the k-points): 2.5 min on 4 vCPUs (AMD EPYC)."]}}